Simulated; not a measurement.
{"formula": "VPdAu", "space_group": "C2/c", "property": "magnetic ground state among collinear orders", "method": {"name": "r²SCAN", "program": "dft", "known_error": "On metals of V to Ni other than oxides and halides in our tests, it told rightly whether a magnet has a net moment or is an antiferromagnet in 82 of 96, made strong magnets' net moments 14% too large on average, and gave moments to 13 of 22 that have no magnetic order. Its competing phases and elements may have used any of our builds. Put on one zero, their energies agreed within 0.13 meV per atom in nine of ten, but about one magnetic run in fifty ended in another state."}, "notes": ["The moments are spins alone, and a site's is that within a sphere whose radius is about 0.4 of its atom's shortest bond.", "The values with spin–orbit coupling rest on a further run, with no atom moved and the spins started along c. All the others leave it out.", "Plain r²SCAN's moments in the antiferromagnetic metals that we tested were about right where the measured ones are large, but 1 to 2 μB too high where those are about 2 μB or less. Plain r²SCAN also gives moments, small or large, to many metals that have no magnetic order.", "r²SCAN's large moments on V made several metals' volumes over 5% too large in our tests."], "caution": "Some of these results are doubtful; see the notes after them.", "values": {"magnetic_order": "antiferromagnetic", "kind_of_order_is_decided_in_this_method": true, "net_moment_μB_per_formula_unit": 0.0, "site_moments_μB": {"V": [2.06, -2.06]}, "with_spin_orbit": {"sizes_of_spin_moments_μB": {"V": 2.04}}, "without_it_on_the_same_k_points": {"sizes_of_spin_moments_μB": {"V": 2.06}}, "list_of_orders": [{"order": "spins opposed in none of the V–V pairs at 2.91 Å and all at 3.82 Å", "energy_meV_per_magnetic_atom": -95}, {"order": "the ground state's order (spins opposed in half of the V–V pairs at 2.91 Å and all at 3.82 Å)", "energy_meV_per_magnetic_atom": -94}, {"order": "spins opposed in half of the V–V pairs at 2.91 Å and none at 3.82 Å", "energy_meV_per_magnetic_atom": -78}, {"order": "spins opposed in none of the V–V pairs at 2.91 Å and half at 3.82 Å", "energy_meV_per_magnetic_atom": -76}, {"order": "spins opposed in all of the V–V pairs at 2.91 Å and all at 3.82 Å", "energy_meV_per_magnetic_atom": -63}, {"order": "parallel spins", "energy_meV_per_magnetic_atom": 0}]}, "structure": {"cell": {"a": 4.841, "b": 8.324, "c": 4.921, "beta": 109.76}, "sites": [["V", "4e", 0, 0.0908, 0.25], ["Pd", "4e", 0, 0.4224, 0.25], ["Au", "4e", 0, 0.7579, 0.25]], "relaxed_in": "r²SCAN", "starting_structure": "a calculated one from the Alexandria database"}, "ground_state": {"method": "r²SCAN", "program": "dft", "energy_above_hull_meV_per_atom": 57}, "notes_on_the_results": {"notes": ["By their coarse meshes of k-points, the list's energies can be several meV off.", "The crystal lies 57 meV per atom above another structure of this formula, one from Alexandria in space group C2/c too but with its atoms arranged differently.", "Spins are opposed in half of the V–V pairs at 2.89 Å and in all at 3.86 Å. The spins form (1 1 −1) layers 1.1 to 2.5 Å apart, two up and two down.", "This is the lowest state found from 11 collinear starts. The list's distances and energies, per V, are from rougher runs with fewer k-points, on the structure relaxed from parallel spins. With the two compared states relaxed and with the full k-points, this state lies 99 meV per V below parallel spins. The order that is lowest in the list has no final run to set against this one, so the pattern of the opposed spins is in doubt. The list leaves out further states, from −41 up.", "By our own fit to the orders' energies, the couplings compete. So a non-collinear order, which this search leaves out, is likely to be lower.", "In its magnetic order, a distortion strains the crystal by up to 0.3% and shifts atoms by up to 0.02 Å, which is averaged out in the structure that is given."]}}